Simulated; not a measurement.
{"formula": "CaMg30ZnO32", "space_group": "P4/mmm", "property": "electric field gradients and quadrupole couplings", "method": {"name": "r²SCAN", "program": "dft", "known_error": "In our tests on 74 crystals, 83 quadrupole couplings of various elements lay typically 10% from the measured ones, and within 25% four times in five, though small ones can be far off."}, "notes": ["The gradients are for atoms at rest. Vzz is the tensor's principal value of largest size. A coupling is the size of eQVzz/h, for the isotope's tabulated quadrupole moment Q (Stone, IAEA, INDC(NDS)-0833, 2021). A site's number counts its element's sites in the structure's order.", "The remaining notes are on the crystal's structure and ground state.", "The gap in r²SCAN is typically 20 to 30% too narrow, by our tests."], "caution": "Some of these results are doubtful; see the notes after them.", "values": {"sites": {"Ca": {"Vzz_1e21_V_per_m2": 0.46, "asymmetry": 0.0, "isotope": "43Ca", "quadrupole_coupling_size_MHz": 0.457, "highest_NQR_line_MHz": 0.098}, "Mg1": {"Vzz_1e21_V_per_m2": 0.23, "asymmetry": 0.0, "isotope": "25Mg", "quadrupole_coupling_size_MHz": 1.1, "highest_NQR_line_MHz": 0.331}, "Mg2": {"Vzz_1e21_V_per_m2": 0.022, "asymmetry": 0.0, "isotope": "25Mg", "quadrupole_coupling_size_MHz": 0.104, "highest_NQR_line_MHz": 0.031}, "Mg3": {"Vzz_1e21_V_per_m2": -0.52, "asymmetry": 0.94, "isotope": "25Mg", "quadrupole_coupling_size_MHz": 2.49, "highest_NQR_line_MHz": 0.666}, "Mg4": {"Vzz_1e21_V_per_m2": -1.77, "asymmetry": 0.1, "isotope": "25Mg", "quadrupole_coupling_size_MHz": 8.5, "highest_NQR_line_MHz": 2.55}, "Mg5": {"Vzz_1e21_V_per_m2": 0.186, "asymmetry": 0.68, "isotope": "25Mg", "quadrupole_coupling_size_MHz": 0.897, "highest_NQR_line_MHz": 0.25}, "Mg6": {"Vzz_1e21_V_per_m2": 0.111, "asymmetry": 0.04, "isotope": "25Mg", "quadrupole_coupling_size_MHz": 0.535, "highest_NQR_line_MHz": 0.16}, "Mg7": {"Vzz_1e21_V_per_m2": 0.156, "asymmetry": 0.78, "isotope": "25Mg", "quadrupole_coupling_size_MHz": 0.75, "highest_NQR_line_MHz": 0.205}, "Mg8": {"Vzz_1e21_V_per_m2": -0.095, "asymmetry": 0.93, "isotope": "25Mg", "quadrupole_coupling_size_MHz": 0.457, "highest_NQR_line_MHz": 0.122}, "Zn": {"Vzz_1e21_V_per_m2": -5.83, "asymmetry": 0.0, "Vzz_axis": "along c (towards a neighbouring O)", "isotope": "67Zn", "quadrupole_coupling_size_MHz": 17.2, "highest_NQR_line_MHz": 5.16}, "O1": {"Vzz_1e21_V_per_m2": 0.21, "asymmetry": 0.0, "isotope": "17O", "quadrupole_coupling_size_MHz": 0.128, "highest_NQR_line_MHz": 0.038}, "O2": {"Vzz_1e21_V_per_m2": -0.194, "asymmetry": 0.0, "isotope": "17O", "quadrupole_coupling_size_MHz": 0.12, "highest_NQR_line_MHz": 0.036}, "O3": {"Vzz_1e21_V_per_m2": 0.49, "asymmetry": 0.21, "isotope": "17O", "quadrupole_coupling_size_MHz": 0.301, "highest_NQR_line_MHz": 0.089}, "O4": {"Vzz_1e21_V_per_m2": -2.57, "asymmetry": 0.0, "isotope": "17O", "quadrupole_coupling_size_MHz": 1.59, "highest_NQR_line_MHz": 0.477}, "O5": {"Vzz_1e21_V_per_m2": 1.09, "asymmetry": 0.53, "isotope": "17O", "quadrupole_coupling_size_MHz": 0.672, "highest_NQR_line_MHz": 0.192}, "O6": {"Vzz_1e21_V_per_m2": 0.37, "asymmetry": 0.31, "isotope": "17O", "quadrupole_coupling_size_MHz": 0.23, "highest_NQR_line_MHz": 0.068}, "O7": {"Vzz_1e21_V_per_m2": -0.162, "asymmetry": 0.36, "isotope": "17O", "quadrupole_coupling_size_MHz": 0.1, "highest_NQR_line_MHz": 0.029}, "O8": {"Vzz_1e21_V_per_m2": 0.094, "asymmetry": 0.06, "isotope": "17O", "quadrupole_coupling_size_MHz": 0.058, "highest_NQR_line_MHz": 0.017}}}, "structure": {"cell": {"a": 8.467, "c": 8.448}, "sites": [["Ca", "1a", 0, 0, 0], ["Mg", "1c", 0.5, 0.5, 0], ["Mg", "1d", 0.5, 0.5, 0.5], ["Mg", "2e", 0, 0.5, 0.5], ["Mg", "2f", 0, 0.5, 0], ["Mg", "4j", 0.253, 0.253, 0], ["Mg", "4k", 0.2502, 0.2502, 0.5], ["Mg", "8s", 0.2535, 0, 0.2533], ["Mg", "8t", 0.2503, 0.5, 0.2504], ["Zn", "1b", 0, 0, 0.5], ["O", "2g", 0, 0, 0.2619], ["O", "2h", 0.5, 0.5, 0.2504], ["O", "4i", 0, 0.5, 0.2516], ["O", "4l", 0.2624, 0, 0], ["O", "4m", 0.2563, 0, 0.5], ["O", "4n", 0.2522, 0.5, 0], ["O", "4o", 0.251, 0.5, 0.5], ["O", "8r", 0.2497, 0.2497, 0.2501]], "relaxed_in": "r²SCAN", "starting_structure": "a calculated one from the Materials Project"}, "ground_state": {"method": "r²SCAN", "program": "dft", "energy_above_hull_meV_per_atom": 19, "magnetic_order": "none"}, "notes_on_the_results": {"notes": ["Where the asymmetry is near 1, Vzz's sign and axis say little."]}, "run_times": {"this_property": ["r²SCAN single point with electric field gradients (64 atoms, 5×5×5 k-mesh): 25 s on 16 vCPUs (Intel Xeon)."]}}